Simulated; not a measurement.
{"formula": "Pt3Sb2", "space_group": "P-3m1", "property": "plasma frequency and Fermi velocity", "method": {"name": "r²SCAN", "program": "The DFT code and BoltzTraP2 26.3.1", "known_error": "In our tests on 28 metals, its plasma frequencies missed the measured ones by 13% in the median and were mostly too high, most of all in the magnets Fe and FeSn, at 1.7 and 2.6 times the measured."}, "notes": ["BoltzTraP2 interpolated the bands from 231 irreducible k-points. The sums over the Fermi surface are at 300 K, without spin–orbit coupling. The plasma frequency is Drude's, unscreened. All electrons are taken to have one mean free path λ, which isn't calculated. Correlations that make electrons heavier are left out."], "structure": {"cell": {"a": 4.47, "c": 5.778}, "sites": [["Pt", "1a", 0, 0, 0], ["Pt", "2d", "1/3", "2/3", 0.2158], ["Sb", "2d", "1/3", "2/3", 0.7086]], "relaxed_in": "r²SCAN", "starting_structure": "a calculated one from the Alexandria database"}, "values": {"plasma_frequency_eV": 5.73, "rms_fermi_velocity_1e5_m_per_s": 7.87, "resistivity_times_mean_free_path_1e-16_ohm_m2": 13.1, "lowest_plasma_frequency_eV": 5.21, "highest_plasma_frequency_eV": 5.97, "resistivity_times_mean_free_path_along_best_axis_1e-16_ohm_m2": 11.8, "resistivity_times_mean_free_path_along_worst_axis_1e-16_ohm_m2": 16.8}, "ground_state": {"method": "r²SCAN", "program": "dft", "energy_above_hull_meV_per_atom": 90, "magnetic_order": "none"}, "notes_on_the_results": {"notes": ["The plasma frequency is 5.97 eV in the ab plane and 5.21 along c, with a root mean square of 5.73. On their own k-mesh, these sums have 0.41 states per eV and atom at the Fermi level.", "The resistivity times λ is 11.8 × 10⁻¹⁶ Ω m² in the ab plane and 16.8 along c, with a harmonic mean of 13.1.", "The remaining notes are on the crystal's structure and ground state.", "The crystal lies 90 meV per atom above another structure of this formula, one from our own calculations in space group R32.", "Another structure of this formula, one from the Materials Project in space group Ibam, lies 82 meV per atom below the crystal."]}, "run_times": {"this_property": ["r²SCAN single point with band energies, 3 runs (5 atoms, 525 k-points): from 16 s (bands at 98 k-points) to 28 s (bands at 320 k-points) on 4 vCPUs (Intel Xeon), summing to 63 s.", "BoltzTraP2, band interpolation and Boltzmann transport, 2 runs (5 atoms, 5 bands): 9 s (98 irreducible k-points) and 10 s (231 irreducible k-points) on 4 vCPUs (AMD EPYC).", "Together these used 5.5 vCPU-minutes."]}}